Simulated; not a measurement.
{"formula": "C8H5BrO4", "space_group": "P-1", "property": "spin–orbit splittings at the band edges", "method": {"name": "r²SCAN with spin–orbit coupling", "program": "dft", "known_error": "In our tests on 11 semiconductors with no atom heavier than tellurium, r²SCAN's split-off energies were typically 5% under the measured ones (in Carrier and Wei, arXiv:cond-mat/0403409), while its gaps are usually too narrow, and its spin splittings have had only one test against measurement (Sakano et al., arXiv:1205.3005)."}, "notes": ["The bands, and so the gap, were made self-consistent with spin–orbit coupling, with no atom moved.", "The crystal has an inversion, which with time reversal keeps every level twofold, so no band's spins are split.", "Coordinates of k are in the reciprocal axes of the conventional cell.", "The remaining notes are on the crystal's structure and ground state.", "In a crystal of molecules, the gap in r²SCAN+rVV10 was typically 35 to 45% narrower than by G₀W₀ in our tests."], "structure": {"cell": {"a": 4.721, "b": 7.284, "c": 11.918, "alpha": 79.39, "beta": 77.13, "gamma": 73.68}, "sites": [["C", "2i", 0.0394, 0.3138, 0.4], ["C", "2i", 0.0587, 0.154, 0.3348], ["C", "2i", 0.0763, 0.8282, 0.2397], ["C", "2i", 0.0975, 0.9922, 0.801], ["C", "2i", 0.0985, 0.8273, 0.7555], ["C", "2i", 0.2332, 0.9724, 0.3718], ["C", "2i", 0.2456, 0.8104, 0.3239], ["C", "2i", 0.2759, 0.9898, 0.8898], ["H", "2i", 0.0757, 0.7024, 0.2036], ["H", "2i", 0.2345, 0.3919, 0.5], ["H", "2i", 0.3226, 0.1421, 0.9967], ["H", "2i", 0.358, 0.9599, 0.4399], ["H", "2i", 0.3853, 0.6714, 0.3522], ["O", "2i", 0.1882, 0.1484, 0.9395], ["O", "2i", 0.1805, 0.5481, 0.5872], ["O", "2i", 0.2737, 0.2879, 0.4491], ["O", "2i", 0.4888, 0.856, 0.9126], ["Br", "2i", 0.2632, 0.5787, 0.8278]], "relaxed_in": "r²SCAN+rVV10", "starting_structure": "a measured one from the Crystallography Open Database"}, "values": {"r²SCAN_gap_without_the_coupling_eV": 3.28, "r²SCAN_gap_with_the_coupling_eV": 3.25, "valence_top_at": "near k = (0.46, 0.33, 0.08)", "conduction_bottom_at": "zone-boundary point k = (0.5, 0, 0.5)", "valence_spin_splitting_meV": 0, "valence_spin_splitting_coefficient_α_eV_Å": 0, "conduction_spin_splitting_meV": 0, "conduction_spin_splitting_coefficient_α_eV_Å": 0}, "ground_state": {"method": "r²SCAN+rVV10", "program": "dft", "energy_above_hull_meV_per_atom": 200, "magnetic_order": "none"}, "notes_on_the_results": {"notes": ["Without the coupling, neither edge is a threefold level that lies clear of the other bands, so no split-off energy is given.", "The remaining notes are on the crystal's structure and ground state.", "Its volume ends 5% smaller than in the measured structure from which it began. The calculation leaves out thermal and zero-point expansion."]}, "run_times": {"this_property": ["r²SCAN single point, 2 runs (36 atoms): 5 s (24 k-points) and 14 s (112 k-points) on 16 vCPUs (AMD EPYC).", "r²SCAN single point with band energies, 2 runs (36 atoms, 24 k-points): 14 s (bands at 132 k-points) and 15 s (bands at 83 k-points) on 16 vCPUs (AMD EPYC).", "r²SCAN+SOC single point with band energies (36 atoms, 24 k-points, with a search for the band edges over many further k-points): 19 s on 16 vCPUs (AMD EPYC).", "Together these used 18 vCPU-minutes."]}}